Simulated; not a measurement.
{"material": "amorphous HfSiO₄", "defect": "Mo in place of Hf", "method": "These results are calculated by density functional theory, in the hybrid HSE06 unless a key names another functional. The film is modelled by 6 periodic cells, with no surface, which were chosen from 8 for a low energy, a wide gap and few dangling bonds. First the learned potential PET-MAD-S 1.6 quenched them from the melt at about 70 K/ps, with springs to keep hot anions from pairing. r²SCAN then aged each by keeping whichever of over 100 local disturbances lowered it, and r²SCAN+rVV10 relaxed it to zero stress. Plain r²SCAN then relaxed its atoms once more. Each site is a random Hf atom of a cell. The film only relaxes about the defect, and isn't melted or annealed with it, so an impurity that was there during growth may be bonded otherwise. Our plane-wave PAW DFT code relaxed each charge at fixed volume and spin, first in r²SCAN (500 eV) from distorted starts and from the neighbouring charges' structures, and then in HSE06 (450 eV) from the best of those, at Γ. Spin–orbit coupling and zero-point motion are left out. Charged cells have Kumagai and Oba's correction, and vertical levels that of Gake et al., both in our own code, with the film's dielectric constants from perturbation theory in r²SCAN, at Γ in one to three of its cells.", "known_error": "In our tests, mostly on vacancies, H and main-group guests in oxides and nitrides, a site's thermodynamic level in HSE06 moved by 0.05 eV in VASP at the same structures (root mean square), by 0.2 in a cell four times as large, and by 0.2 with 60% more starts, which moved a mean of six sites by 0.1. Most hardly moved, and a few by 1 eV or more. Those starts moved HSE06's vertical levels by 0.4 eV, and formation energies in both HSE06 and r²SCAN by 0.2, apart from two sites in Si₃N₄. Where we compared them, HSE06's gaps of such cells lay from about 1.5 eV under measured ones (SiO₂ and AlN) to about 1 over (Nb₂O₅), so whether a level near an edge is in a real film's gap isn't settled.", "check_against_measurements": "In HSE06, eleven vertical levels in amorphous oxides were 0.9 eV from measured absorption, photoemission and detrapping energies (root mean square), which misses our bar of 0.6, though an absorption also has the attraction that these leave out. The error in a change was 1.2 eV, against 2.1 for predicting none. HSE06's thermodynamic levels in two silicate glasses failed against redox potentials in melts: under 80% of pairs were in order, and changes were worse than predicting none. A melt compensates each charge and these cells don't, and the errors follow the defect's charge, by about 1 eV for each unit.", "definitions": "A level is the Fermi level at which two relaxed charges are equal in energy, whatever barrier lies between them. A vertical level keeps the atoms of its first charge, and has no attraction between electron and hole. Each method's edges are its own highest filled and lowest empty levels of the same cell with nothing added. They can be tail states, and they and the film's own traps can lie on the miscoordinated atoms that a fast quench leaves. U is the level at which a charge gains an electron less that at which it loses one. It is given only at sites where every carrier is on or beside the defect, and the spin on the Mo changes in both steps with no bond between anions made or broken, so its mean needn't be the difference of the mean levels. A carrier counts as spread if under about half of it lies in a sphere of 15 atoms' volume. So small a cell can't hold a shallow, hydrogen-like state. A state with no unpaired electron is spin-restricted. Each method has its own state of each charge, which is the lowest that it found, except that one with a spread carrier has to be 0.7 eV lower to count, and one with a carrier trapped elsewhere 0.5 eV. Charges that weren't tried can be lower, as the film itself can trap further carriers. A bond is any contact within 0.45 Å of the covalent radii's sum that no third atom bridges at over 80°. Formation energies have the Fermi level at the method's own valence edge, and exchange atoms with bcc Mo and hcp Hf. They leave out what the glass itself gained, where undoing the defect shows a gain. If the Mo held all the change, its formal valence would be the charge plus 4.", "charges_tried": ["+2", "+1", "0", "−1"], "sites": 6, "levels": [{"charges": "+2/+1", "above_valence_edge_in_hse06_ev": {"mean": 1.96, "standard_deviation": 0.4, "sites": 6}, "below_conduction_edge_in_hse06_ev": {"mean": 3.98, "standard_deviation": 0.4, "sites": 6}, "above_valence_edge_by_site_in_hse06_ev": [2.06, 1.88, 1.8, 2.09, 2.58, 1.35], "above_valence_edge_in_r2scan_ev": {"mean": 1.38, "standard_deviation": 0.38, "sites": 6}}, {"charges": "+1/0", "above_valence_edge_in_hse06_ev": {"mean": 2.85, "standard_deviation": 0.21, "sites": 6}, "below_conduction_edge_in_hse06_ev": {"mean": 3.08, "standard_deviation": 0.2, "sites": 6}, "above_valence_edge_by_site_in_hse06_ev": [2.83, 3.13, 2.81, 2.57, 3.05, 2.74], "above_valence_edge_in_r2scan_ev": {"mean": 2.2, "standard_deviation": 0.2, "sites": 6}}, {"charges": "0/−1", "above_valence_edge_in_hse06_ev": {"mean": 3.76, "standard_deviation": 0.22, "sites": 6}, "below_conduction_edge_in_hse06_ev": {"mean": 2.18, "standard_deviation": 0.21, "sites": 6}, "above_valence_edge_by_site_in_hse06_ev": [4.02, 3.92, 3.91, 3.49, 3.56, 3.66], "above_valence_edge_in_r2scan_ev": {"mean": 3.04, "standard_deviation": 0.2, "sites": 6}}], "vertical_levels": [{"from_charge": "+2", "to_charge": "+1", "above_valence_edge_in_hse06_ev": {"mean": 3.38, "standard_deviation": 0.39, "sites": 6}, "below_conduction_edge_in_hse06_ev": {"mean": 2.56, "standard_deviation": 0.43, "sites": 6}, "above_valence_edge_by_site_in_hse06_ev": [3.33, 3.04, 3.01, 3.33, 4.07, 3.49]}, {"from_charge": "+1", "to_charge": "+2", "above_valence_edge_in_hse06_ev": {"mean": 0.64, "standard_deviation": 0.27, "sites": 6}, "below_conduction_edge_in_hse06_ev": {"mean": 5.3, "standard_deviation": 0.25, "sites": 6}, "above_valence_edge_by_site_in_hse06_ev": [0.71, 0.66, 0.62, 0.83, 0.9, 0.14]}, {"from_charge": "+1", "to_charge": "0", "above_valence_edge_in_hse06_ev": {"mean": 4.29, "standard_deviation": 0.16, "sites": 6}, "below_conduction_edge_in_hse06_ev": {"mean": 1.65, "standard_deviation": 0.13, "sites": 6}, "above_valence_edge_by_site_in_hse06_ev": [4.08, 4.33, 4.36, 4.48, 4.39, 4.1]}, {"from_charge": "0", "to_charge": "+1", "above_valence_edge_in_hse06_ev": {"mean": 1.54, "standard_deviation": 0.24, "sites": 6}, "below_conduction_edge_in_hse06_ev": {"mean": 4.4, "standard_deviation": 0.22, "sites": 6}, "above_valence_edge_by_site_in_hse06_ev": [1.62, 1.95, 1.52, 1.24, 1.51, 1.37]}, {"from_charge": "0", "to_charge": "−1", "above_valence_edge_in_hse06_ev": {"mean": 5.25, "standard_deviation": 0.31, "sites": 6}, "below_conduction_edge_in_hse06_ev": {"mean": 0.68, "standard_deviation": 0.3, "sites": 6}, "above_valence_edge_by_site_in_hse06_ev": [5.39, 5.72, 5.01, 5.07, 5.41, 4.92]}, {"from_charge": "−1", "to_charge": "0", "above_valence_edge_in_hse06_ev": {"mean": 2.43, "standard_deviation": 0.34, "sites": 6}, "below_conduction_edge_in_hse06_ev": {"mean": 3.51, "standard_deviation": 0.31, "sites": 6}, "above_valence_edge_by_site_in_hse06_ev": [2.63, 2.63, 2.82, 2.16, 1.91, 2.42]}], "u_by_charge_in_hse06_ev": {"+1": {"mean": 0.89, "standard_deviation": 0.39, "sites": 6}, "0": {"mean": 0.91, "standard_deviation": 0.24, "sites": 6}}, "states_in_hse06": [{"charge": "+2", "sites_where_it_is_the_lowest_of_the_charges_tried_somewhere_in_the_gap": 6, "sites_by_unpaired_electrons": {"0": 6}, "bonds_of_the_added_Mo": {"O": {"mean_number": 5.8, "mean_length_angstrom": 1.92}}, "formation_energy_in_r2scan_ev": {"mean": 2.2, "standard_deviation": 0.49, "sites": 6}}, {"charge": "+1", "sites_by_where_its_carriers_lie": {"on or beside the defect": 6}, "sites_where_it_is_the_lowest_of_the_charges_tried_somewhere_in_the_gap": 6, "sites_by_unpaired_electrons": {"1": 6}, "sites_by_element_with_most_spin": {"Mo": 6}, "spin_on_the_added_Mo_where_the_state_has_unpaired_electrons": {"mean": 0.79, "standard_deviation": 0.02, "sites": 6}, "bonds_of_the_added_Mo": {"O": {"mean_number": 5.8, "mean_length_angstrom": 1.98}}, "formation_energy_in_r2scan_ev": {"mean": 3.59, "standard_deviation": 0.27, "sites": 6}}, {"charge": "0", "sites_by_where_its_carriers_lie": {"on or beside the defect": 6}, "sites_where_it_is_the_lowest_of_the_charges_tried_somewhere_in_the_gap": 6, "sites_by_unpaired_electrons": {"2": 6}, "sites_by_element_with_most_spin": {"Mo": 6}, "spin_on_the_added_Mo_where_the_state_has_unpaired_electrons": {"mean": 1.58, "standard_deviation": 0.02, "sites": 6}, "bonds_of_the_added_Mo": {"O": {"mean_number": 5.8, "mean_length_angstrom": 2.04}}, "formation_energy_in_r2scan_ev": {"mean": 5.79, "standard_deviation": 0.23, "sites": 6}}, {"charge": "−1", "sites_by_where_its_carriers_lie": {"on or beside the defect": 6}, "sites_where_it_is_the_lowest_of_the_charges_tried_somewhere_in_the_gap": 6, "sites_by_unpaired_electrons": {"3": 6}, "sites_by_element_with_most_spin": {"Mo": 6}, "spin_on_the_added_Mo_where_the_state_has_unpaired_electrons": {"mean": 2.39, "standard_deviation": 0.05, "sites": 6}, "bonds_of_the_added_Mo": {"O": {"mean_number": 5.8, "mean_length_angstrom": 2.12}}, "formation_energy_in_r2scan_ev": {"mean": 8.83, "standard_deviation": 0.33, "sites": 6}}], "film": {"cells": 6, "atoms_in_a_cell": {"Hf": 18, "O": 72, "Si": 18}, "atoms_of_all_its_cells_by_number_of_bonds_in_r2scan": {"Hf": {"5": 20, "6": 59, "7": 25, "8": 4}, "O": {"2": 219, "3": 196, "4": 17}, "Si": {"4": 107, "5": 1}}, "density_in_r2scan_rvv10_g_per_cm3": 5.42, "static_dielectric_constant_in_r2scan": 9.19, "electronic_dielectric_constant_in_r2scan": 3.09, "gap_in_hse06_ev": 5.94, "gap_in_r2scan_ev": 4.77, "cells_found_to_trap_one_hole_stably_with_nothing_added_in_hse06": "6 of 6", "level_of_that_hole_above_valence_edge_in_hse06_ev": {"mean": 0.82, "standard_deviation": 0.19, "sites": 6}, "cells_found_to_trap_one_electron_stably_with_nothing_added_in_hse06": "6 of 6", "level_of_that_electron_above_valence_edge_in_hse06_ev": {"mean": 5.36, "standard_deviation": 0.13, "sites": 6}}, "run_times": ["a batch of r²SCAN relaxations in our DFT code, 101 runs (108 atoms): 13 to 836 s each on 16 vCPUs (AMD EPYC).", "a batch of HSE06 relaxations in our DFT code, 37 runs (108 atoms): 51 to 565 s each on 16 vCPUs (AMD EPYC).", "a batch of HSE06 single points in our DFT code, 6 runs (108 atoms): 640 to 1,113 s each on 16 vCPUs (AMD EPYC)."]}